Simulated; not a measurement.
{"formula": "Th7Ir3", "space_group": "P6_3mc", "property": "relaxed structure and formation energy", "method": {"name": "r²SCAN", "program": "our DFT code", "known_error": "On alloys and other crystals with few anions or none in our tests, it missed measured formation enthalpies by 0.05 eV per atom and volumes by 1.5% on average. Its competing phases and elements may have used any of our builds. Put on one zero, their energies agreed within 0.13 meV per atom in nine of ten, but about one magnetic run in fifty ended in another state."}, "notes": ["A learned potential took the relaxation's first steps, and DFT finished it. No distortion of lower symmetry was looked for, except any that an order of spins or orbitals brings, so the crystal may be unstable against one.", "The values with spin–orbit coupling rest on a further run, with no atom moved. All the others leave it out. In our tests on ThN and ThTe, the coupling raised the formation energy by 0.01 eV per atom in our DFT code, but by 0.06 and 0.03 in VASP.", "The hull is built from a list of measured and predicted phases of these elements, in the same method. Most of those were relaxed by a learned potential and then loosely by DFT, which in a few left the potential's cell as it was.", "In our tests the cohesive energies of 22 transition metals missed by 0.4 eV per atom on average, and a compound carries its elements' errors in proportion.", "In our tests the cohesive energies of Th to Cm missed by up to 1 eV per atom.", "The states at the Fermi level are averaged over about 0.1 eV.", "A label such as Th1 counts that element's sites, in the structure's order.", "The formation energy is relative to fcc Th and fcc Ir.", "Our list of phases has no other structure of this formula, so none was compared.", "Thorium has no stable isotope, so this crystal is radioactive."], "structure": {"cell": {"a": 10.056, "c": 6.332}, "sites": [["Th", "2b", "1/3", "2/3", 0], ["Th", "6c", 0.1279, 0.8721, 0.1917], ["Th", "6c", 0.4577, 0.5423, 0.4896], ["Ir", "6c", 0.1872, 0.8128, 0.7468]], "relaxed_in": "r²SCAN", "before_relaxation": {"source": "a calculated one from the Materials Project", "space_group": "P6_3mc", "cell": {"a": 10.066, "c": 6.331}, "sites": [["Th", "2b", "1/3", "2/3", 0], ["Th", "6c", 0.1279, 0.8721, 0.1942], ["Th", "6c", 0.4578, 0.5422, 0.491], ["Ir", "6c", 0.1871, 0.8129, 0.7478]]}}, "values": {"formation_energy_eV_per_atom": -0.706, "energy_above_hull_meV_per_atom": 0, "cohesive_energy_eV_per_atom": 7.0, "band_gap_eV": 0.0, "states_at_fermi_level_per_eV_per_atom": 1.06, "unenhanced_sommerfeld_coefficient_mJ_per_K2_per_mol_of_atoms": 2.49, "density_g_per_cm3": 13.18, "volume_Å3_per_atom": 27.73, "magnetic_order": "none", "formation_energy_with_spin_orbit_eV_per_atom": -0.715, "band_gap_with_spin_orbit_eV": 0.0, "states_at_fermi_level_with_spin_orbit_per_eV_per_atom": 1.07, "dimensions_of_bonding": 3, "is_polar": true, "nearest_neighbours_Å": {"Th–Ir": 2.88}, "neighbours": {"Th1": "3 Ir at 3.01 Å and 12 Th (3 at 3.64, 6 at 3.78 and 3 at 3.89 Å)", "Th2": "4 Ir (2 at 2.91, 1 at 3.00 and 1 at 3.66 Å) and 11 Th at 3.65 to 3.87 Å", "Th3": "4 Ir (2 at 2.88 and 2 at 3.58 Å, the nearest two 100° apart) and 11 Th at 3.49 to 3.89 Å", "Ir": "9 Th (6 at 2.88 to 3.01 and 3 at 3.58 to 3.66 Å)"}, "lowest_mixture_of_other_formulas": [{"formula": "Th5Ir2", "space_group": "C2/c", "share_of_atoms": 0.933, "formation_energy_eV_per_atom": -0.624, "structure_is_by_analogy": true}, {"formula": "ThIr", "space_group": "Cmcm", "share_of_atoms": 0.067, "formation_energy_eV_per_atom": -1.089, "structure_is_from": "the Materials Project"}], "energy_above_that_mixture_meV_per_atom": -50}, "measured": ["Measured: band gap 0 eV (D10_2, a metal, no gap)."], "notes_on_the_results": {"notes": ["The relaxed crystal is itself among the listed phases, one from the Materials Project, and the Materials Project or the COD lists a sample in its space group.", "No lower state came from starting with parallel or opposed spins."]}, "run_times": {"relaxation_and_ground_state": ["Our DFT code, r²SCAN single point, 2 runs (20 atoms): 36 s (96 k-points, light settings) and 2.0 min (36 k-points, spin-polarised) on 4 vCPUs (AMD EPYC).", "Our DFT code, r²SCAN single point, 10 runs (20 atoms): from 29 s (200 k-points) to 57 s (96 k-points, spin-polarised, light settings) on 16 vCPUs (AMD EPYC), summing to 6.5 min.", "Our DFT code, r²SCAN relaxation (20 atoms, 96 k-points, 6 steps): 43 s on 16 vCPUs (AMD EPYC).", "Our DFT code, r²SCAN single point with band energies (20 atoms, 112 k-points, bands at 72 k-points): 54 s on 16 vCPUs (AMD EPYC).", "Our DFT code, r²SCAN single point with density of states (20 atoms, 45 k-points, 360-point k-mesh for the density of states): 27 s on 16 vCPUs (AMD EPYC).", "Our DFT code, r²SCAN+SOC single point with density of states (20 atoms, 45 k-points, 360-point k-mesh for the density of states): 2.0 min on 16 vCPUs (AMD EPYC).", "Together these used 3.0 vCPU-hours."]}}